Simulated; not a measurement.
{"formula": "V4O7", "space_group": "P-1", "property": "relaxed structure and ground state", "method": {"name": "vdW-DF2", "program": "VASP 6.6.1", "in_general": "The crystal is relaxed with density functional theory in VASP, a plane-wave PAW code, using vdW-DF2, a nonlocal van der Waals functional, with spin. DFT starts from a learned potential's guess (PET-MAD or PET-OMat) where that lies near the starting structure, and from the starting structure too where the guess goes far. A few collinear magnetic orders are tried wherever a moment survives, and the relaxation keeps the starting symmetry unless such an order lowers it. All this is at 0 K, for perfectly ordered crystals, without zero-point energy, spin–orbit coupling or a Hubbard U. VASP gives the energies, forces and stresses, and our own optimiser moves the atoms and the cell, with the stress corrected for the finite cutoff.", "caveats": ["This functional's exchange is a GGA's, which makes a magnetic insulator's gap far too narrow, or closes it. In our test rev-vdW-DF2 gave NiCl₂ 1.0 eV, where HSE06 gave 4.2.", "The ground state's runs didn't search the filling of the open d or f shell, so a state of lower energy, perhaps with a gap, may have been missed."]}, "notes": ["This functional's exchange is a GGA's, which makes a magnetic insulator's gap far too narrow, or closes it. In our test rev-vdW-DF2 gave NiCl₂ 1.0 eV, where HSE06 gave 4.2."], "structure": {"cell": {"a": 5.646, "b": 6.925, "c": 7.135, "alpha": 64.47, "beta": 70.74, "gamma": 75.36}, "sites": [["V", "2i", 0.1885, 0.1008, 0.2558], ["V", "2i", 0.1886, 0.096, 0.7579], ["V", "2i", 0.2797, 0.6285, 0.588], ["V", "2i", 0.2862, 0.6256, 0.085], ["O", "2i", 0.0267, 0.1707, 0.0192], ["O", "2i", 0.0831, 0.3878, 0.2556], ["O", "2i", 0.1699, 0.7738, 0.2985], ["O", "2i", 0.2052, 0.9474, 0.5646], ["O", "2i", 0.354, 0.3336, 0.5922], ["O", "2i", 0.4026, 0.5328, 0.8396], ["O", "2i", 0.472, 0.8972, 0.8618]], "relaxed_in": "vdW-DF2", "starting_structure": "a measured one from the Crystallography Open Database", "before_relaxation": {"space_group": "P-1", "cell": {"a": 5.514, "b": 6.797, "c": 7.004, "alpha": 63.97, "beta": 70.7, "gamma": 75.46}, "sites": [["V", "2i", 0.1816, 0.0997, 0.2593], ["V", "2i", 0.1856, 0.104, 0.7573], ["V", "2i", 0.2655, 0.6385, 0.5852], ["V", "2i", 0.296, 0.6242, 0.0789], ["O", "2i", 0.0247, 0.1714, 0.0194], ["O", "2i", 0.092, 0.4056, 0.254], ["O", "2i", 0.1695, 0.7746, 0.2974], ["O", "2i", 0.2045, 0.95, 0.5675], ["O", "2i", 0.3571, 0.328, 0.5918], ["O", "2i", 0.3945, 0.5276, 0.8405], ["O", "2i", 0.4582, 0.8896, 0.8714]]}}, "values": {"volume_Å3_per_atom": 10.71, "density_g_per_cm3": 4.45, "formation_energy_eV_per_atom": -2.671, "band_gap_eV": 0.0, "magnetic_order": "ferromagnetic", "net_spin_moment_μB_per_formula_unit": 6.0, "largest_atomic_spin_moment_μB": 1.3}, "measured": ["Measured at an unlisted temperature: a = 5.514 Å, b = 6.797 Å, c = 7.004 Å, α = 63.97°, β = 70.70° and γ = 75.46° (Marezio et al., Journal of Solid State Chemistry 6, 419, 1973; COD 1528718). The relaxed volume is 6.7% larger. In the measured cell, the relaxed fractional coordinates put every atom within 0.14 Å of its measured place."], "notes_on_the_results": {"notes": ["Relaxed V₄O₇: space group P-1, 22 atoms in the primitive cell, 10.71 Å³ per atom, 4.45 g/cm³", "Neighbours: V1, V2, V3 and V4 have 6 O at 1.82 to 2.20 Å [VO₆ octahedron, uneven bonds, angles 76 to 107°]. O1 and O4 have 4 V at 2.00 to 2.20 Å. O2, O5, O6 and O7 have 3 V at 1.82 to 2.12 Å. O3 has 4 V at 2.04 to 2.18 Å. The shortest V–V distance is 2.84 Å.", "Formation energy: −2.671 eV per atom, from bcc V (space group Im-3m) and O₂ molecules.", "Magnetism: ferromagnetic, with a net moment of 6.00 μB per formula unit (μ₀M = 0.593 T). The moments within atomic spheres, whose radii are about 0.4 of each atom's shortest bond and so grow with it, are V1 1.06, V2 1.11, V3 1.30, V4 1.24, O2 −0.06, O5 −0.07, O6 −0.07, O7 −0.06 μB.", "This is the lowest state found from 27 collinear starts. On the structure relaxed from parallel spins, rougher runs with fewer k-points give the states these energies in meV per V, by the share of pairs that are opposed: parallel, 0; none of V4–V4 at 2.84 Å, none of V1–V2 at 2.85 Å, all of V3–V3 at 2.93 Å, none of V1–V3 at 3.02 Å, none of V1–V2 at 3.42 Å, none of V2–V3 at 3.47 Å and none of V3–V4 at 3.55 Å, +24; none of V4–V4 at 2.84 Å, all of V1–V2 at 2.85 Å, none of V3–V3 at 2.93 Å, none of V1–V3 at 3.02 Å, all of V1–V2 at 3.42 Å, none of V2–V3 at 3.47 Å and none of V3–V4 at 3.55 Å, +29; all of V4–V4 at 2.84 Å, none of V1–V2 at 2.85 Å, none of V3–V3 at 2.93 Å, none of V1–V3 at 3.02 Å, none of V1–V2 at 3.42 Å, none of V2–V3 at 3.47 Å and half of V3–V4 at 3.55 Å, +40. With each relaxed and with the full k-points, the best other state of short period lies 23 meV per V higher. An order that turns over less often, as with two layers up and two down, or unevenly, as with one spin in four, lies closer to parallel spins, at +17.0 meV per V with the full k-points, but isn't counted as the best other state. The list leaves out further states, from +32 up.", "Band gap (vdW-DF2): none, so it is a metal. The density of states at the Fermi level, averaged over about 0.1 eV, is 0.52 per eV per atom. Its spin polarisation is 100%, in favour of the majority spin. It is a half-metal: the minority spin has a gap of 2.83 eV, with the Fermi level 2.46 eV above the gap's lower edge."]}, "run_times": {"this_calculation": ["The learned potential PET-OMat, first guess at the structure, which DFT may not use (22 atoms): 8 s on 4 vCPUs (Intel Xeon).", "VASP, vdW-DF2 single point, 36 runs: from 2.2 min (22 atoms, 60 k-points, light settings) to 2.4 h (44 atoms, 144 k-points, spin-polarised) on 32 vCPUs, summing to 12 h.", "The learned potential PET-OMat, finite-difference Hessian to precondition DFT's relaxation, 7 runs: from 13 s to 21 s (both of those: 22 atoms) on 4 vCPUs, summing to 1.9 min.", "VASP, vdW-DF2 relaxation, 7 runs (spin-polarised): from 57 min (22 atoms, 80 k-points, 8 steps) to 4.0 h (44 atoms, 48 k-points, 9 steps) on 32 vCPUs, summing to 18 h.", "VASP, vdW-DF2 single point with band energies (22 atoms, 288 k-points, bands at 347 k-points, spin-polarised): 45 min on 32 vCPUs (AMD EPYC).", "Together these used 999 vCPU-hours."]}}